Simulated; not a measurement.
{"formula": "Ti3Co5B2", "space_group": "P4/mbm", "property": "magnetic moments under pressure", "method": {"name": "r²SCAN, from cells of slightly less and more volume with the shape and atoms relaxed, at 0 K", "program": "dft", "known_error": "In our tests of r²SCAN on three strongly magnetic metals, the net moment's fall with pressure was within 12% of the measured one in two of them, but three times too small in YFe₂, and in 29 crystals whose d ln m/d ln V was 1 or more, another meta-GGA found no magnetic order in half, and typically differed by a factor of two in the rest."}, "notes": ["The remaining notes are on the crystal's structure and ground state.", "r²SCAN puts the magnetic metals Cr, Fe and Co too low in energy beside many of their compounds, so one that has been made can seem unstable, most of all where that element is among its competing phases.", "r²SCAN can give a metal moments that are too large, or that the real one lacks, and can choose the wrong order."], "caution": "Some of these results are doubtful; see the notes after them.", "structure": {"cell": {"a": 8.576, "c": 2.943}, "sites": [["Ti", "2a", 0, 0, 0], ["Ti", "4g", 0.1749, 0.6749, 0], ["Co", "2c", 0, 0.5, 0.5], ["Co", "8j", 0.0692, 0.2201, 0.5], ["B", "4g", 0.3784, 0.8784, 0]], "relaxed_in": "r²SCAN", "starting_structure": "a measured one from the Crystallography Open Database"}, "values": {"log_moment_slope_with_log_volume": 2.05, "hydrostatic_bulk_modulus_GPa": 216}, "ground_state": {"method": "r²SCAN", "program": "dft", "energy_above_hull_meV_per_atom": 15, "magnetic_order": "antiferromagnetic"}, "notes_on_the_results": {"notes": ["With 2% less and more volume (steps of 0.02 in ln V), and the shape and atoms relaxed, in the same magnetic order, the pressure changes by +4.50 and −4.13 GPa, which is a bulk modulus of 216 GPa. Each 1% of volume changes a by 0.34% and c by 0.33%.", "The integral of the spin density's size, which is 0.53 μB per atom, changes by −4.06% when squeezed and by +4.15% when stretched, so d ln m/d ln V is 2.05.", "Its elastic constants didn't settle whether the structure is mechanically stable, and these results are for it with its symmetry kept.", "The remaining notes are on the crystal's structure and ground state.", "In its magnetic order, a distortion strains the crystal by up to 1.0% and shifts atoms by up to 0.02 Å, which is averaged out in the structure that is given."]}, "run_times": {"this_property": ["r²SCAN relaxation in a fixed cell, 8 runs (40 atoms, 198 k-points, spin-polarised): from 3.0 min (3 steps) to 4.6 min (4 steps) on 16 vCPUs (AMD EPYC), summing to 29 min."]}}